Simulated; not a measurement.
{"formula": "Ca3Ga4Al4", "space_group": "Immm", "property": "orbital make-up of the electronic states", "method": {"name": "r²SCAN, with Löwdin's projections of the states", "program": "our DFT code", "known_error": "In our tests on 61 crystals, our DFT code and VASP agreed within 0.05 eV on a centre and 1 point on a share nine times in ten, but another choice of orbitals often changes a share by 10 to 60% of itself, and typically moves a centre by 0.1 eV, or by 0.3 for an early metal's d and 0.7 for a metal's p."}, "notes": ["Our DFT code projects the states on free atoms' orbitals, made orthogonal by Löwdin's method, and our own script averages over energy, so counts and shares are approximate.", "A shell's centre is the mean energy of the middle 80% of its filled states, over all its element's atoms, and its marks are the means around their 10% and 90% points. Its count includes its share of the bonds, so a formally empty shell has one too.", "Energies are from the Fermi level, and states are counted down to −17 eV. A shell may have gaps between its marks, so its centre is a mean and needn't be a level. Weight in a distant band can pull a mark far out, and the centre too.", "Densities of states are of both spins, and are converged to about 5%, except beside narrow peaks and in dips. Those at the Fermi level are averaged over about 0.1 eV, so beside a steep edge they take in its tail.", "The rest of the states lies in shells that aren't named, such as most elements' outer s, or in no orbital, as between the atoms. Most metals' empty p shells aren't projected on, so their neighbours' counts and shares take in part of that weight.", "The empty d shell of Ca is projected on for the shares, and not for the counts.", "The d shell of Ca is wide enough to take in part of the neighbours' states, so its weight at the Fermi level can be too high."], "structure": {"cell": {"a": 4.547, "b": 6.902, "c": 14.493}, "sites": [["Ca", "2a", 0, 0, 0], ["Ca", "4j", 0.5, 0, 0.3785], ["Ga", "4h", 0, 0.1837, 0.5], ["Ga", "4i", 0, 0, 0.2206], ["Al", "8l", 0, 0.3079, 0.3338]], "relaxed_in": "r²SCAN", "starting_structure": "a calculated one from the Alexandria database"}, "values": {"filled_shells": {"Ga 4s": {"electrons_per_atom": 1.2, "centre_eV": -6.81, "lower_mark_eV": -9.3, "upper_mark_eV": -2.5}, "Ga 4p": {"electrons_per_atom": 2.7, "centre_eV": -2.77, "lower_mark_eV": -6.7, "upper_mark_eV": -0.7}, "Al 3p": {"electrons_per_atom": 2.2, "centre_eV": -3.81, "lower_mark_eV": -8.2, "upper_mark_eV": -1.0}}, "states_at_the_fermi_level_per_eV_per_atom": 0.25, "mean_states_per_eV_per_atom_in_ranges_from_the_fermi_level": {"−1.5 to 0 eV": 0.36, "−0.3 to 0 eV": 0.22, "0 to 0.3 eV": 0.3, "0 to 1.5 eV": 0.45}, "shares_at_the_fermi_level_percent": {"Ga 4p": 28, "Ca 3d": 28, "Al 3p": 21, "Ga 4s": 7, "the rest": 15}, "states_at_the_fermi_level_per_eV_per_atom_of_its_element": {"Ca 3d": 0.25, "Ga 4s": 0.05, "Ga 4p": 0.19, "Al 3p": 0.14}}, "ground_state": {"method": "r²SCAN", "program": "our DFT code", "energy_above_hull_meV_per_atom": 60, "magnetic_order": "none"}, "notes_on_the_results": {"notes": ["Within 1.5 eV of the Fermi level the density of states, per eV and atom and averaged over about 0.1 eV, is highest (0.56) at +0.50 eV. Within 1.5 eV of the Fermi level it is lowest (0.21) at −0.15 eV."]}, "run_times": {"this_property": ["Our DFT code, r²SCAN single point with density of states, 2 runs (11 atoms, 8×8×8 k-mesh, 15×15×15 k-mesh for the density of states): 43 to 45 s each on 16 vCPUs (AMD EPYC).", "Of these, the runs added for the analysis of the shells (methods run: r²SCAN) used 12 vCPU-minutes.", "Of these, the runs added for the analysis of the Fermi level (methods run: r²SCAN) used 11 vCPU-minutes.", "A calculation may also rest on runs that weren't added for it."]}}